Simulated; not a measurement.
{"formula": "C20H28MgNa2O26", "space_group": "C2/m", "property": "orbital make-up of the electronic states", "method": {"name": "r²SCAN+rVV10, with Löwdin's projections of the states", "program": "our DFT code", "known_error": "In our tests on 61 crystals, our DFT code and VASP agreed within 0.05 eV on a centre and 1 point on a share nine times in ten, but another choice of orbitals often changes a share by 10 to 60% of itself, and typically moves a centre by 0.1 eV, or by 0.3 for an early metal's d and 0.7 for a metal's p."}, "notes": ["Our DFT code projects the states on free atoms' orbitals, made orthogonal by Löwdin's method, and our own script averages over energy, so counts and shares are approximate.", "A shell's centre is the mean energy of the middle 80% of its filled states, over all its element's atoms, and its marks are the means around their 10% and 90% points. Its count includes its share of the bonds, so a formally empty shell has one too.", "What a shell has below the lowest energy that is counted, as in the 2s bands of N, O and F, is left out, so its count can be short.", "Energies are from the valence-band top, and states are counted down to −12 eV. A shell may have gaps between its marks, so its centre is a mean and needn't be a level. Weight in a distant band can pull a mark far out, and the centre too.", "The shares of the highest filled and the lowest empty state are means over any states that are degenerate with them. Those within 0.3 eV can differ, since a flatter band nearby can outweigh that state.", "The rest of the states lies in shells that aren't named, such as most elements' outer s, or in no orbital, as between the atoms. Most metals' empty p shells aren't projected on, so their neighbours' counts and shares take in part of that weight.", "The remaining notes are on the crystal's structure and ground state.", "The gap in r²SCAN+rVV10 is typically 20 to 30% too narrow, by our tests."], "structure": {"cell": {"a": 7.003, "b": 20.217, "c": 10.226, "beta": 101.97}, "sites": [["Na", "4i", 0.3164, 0, 0.3266], ["Mg", "2a", 0, 0, 0], ["H", "4h", 0, 0.1259, 0.5], ["H", "4h", 0, 0.3666, 0.5], ["H", "8j", 0.0838, 0.3726, 0.0631], ["H", "8j", 0.0876, 0.1297, 0.0602], ["H", "8j", 0.1037, 0.039, 0.776], ["H", "8j", 0.1299, 0.4612, 0.9394], ["H", "8j", 0.2245, 0.4617, 0.3993], ["H", "8j", 0.2175, 0.2485, 0.1581], ["C", "4h", 0, 0.1793, 0.5], ["C", "4h", 0, 0.3131, 0.5], ["C", "8j", 0.1009, 0.2112, 0.6141], ["C", "8j", 0.1006, 0.2811, 0.6142], ["C", "8j", 0.2002, 0.1645, 0.7233], ["C", "8j", 0.1987, 0.3287, 0.7217], ["O", "4g", 0, 0.1003, 0], ["O", "4g", 0, 0.4023, 0], ["O", "4i", 0.0382, 0, 0.803], ["O", "4i", 0.2989, 0, 0.0848], ["O", "4i", 0.3278, 0, 0.5625], ["O", "8j", 0.1964, 0.1043, 0.6987], ["O", "8j", 0.1973, 0.3881, 0.6984], ["O", "8j", 0.2158, 0.1942, 0.1618], ["O", "8j", 0.2159, 0.6879, 0.1635]], "relaxed_in": "r²SCAN+rVV10", "starting_structure": "a measured one from the Crystallography Open Database"}, "values": {"filled_shells": {"H 1s": {"electrons_per_atom": 0.4, "centre_eV": -6.48, "lower_mark_eV": -9.1, "upper_mark_eV": -3.3}, "C 2p": {"electrons_per_atom": 2.4, "centre_eV": -4.94, "lower_mark_eV": -9.7, "upper_mark_eV": -0.8}, "O 2p": {"electrons_per_atom": 4.8, "centre_eV": -3.19, "lower_mark_eV": -7.4, "upper_mark_eV": -0.6}}, "shares_within_0.3_eV_of_the_valence_band_top_percent": {"O 2p": 77, "C 2p": 21, "the rest": 2}, "shares_within_0.3_eV_of_the_conduction_band_bottom_percent": {"C 2p": 69, "O 2p": 28, "the rest": 3}, "shares_of_the_highest_filled_state_percent": {"C 2p": 89, "O 2p": 11, "the rest": 1}, "shares_of_the_lowest_empty_state_percent": {"C 2p": 68, "O 2p": 29, "H 1s": 1, "the rest": 3}}, "ground_state": {"method": "r²SCAN+rVV10", "program": "our DFT code", "energy_above_hull_meV_per_atom": 88, "magnetic_order": "none"}, "notes_on_the_results": {"notes": ["The remaining notes are on the crystal's structure and ground state.", "Its volume ends 6% smaller than in the measured structure from which it began. The calculation leaves out thermal and zero-point expansion."]}, "run_times": {"this_property": ["Our DFT code, r²SCAN+rVV10 single point with density of states (77 atoms, 48 k-points, 486-point k-mesh for the density of states): 4.2 min on 16 vCPUs (AMD EPYC)."]}}